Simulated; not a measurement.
{"formula": "C5H8BF3N2", "space_group": "P2_1/m", "property": "Bader charges", "method": {"name": "r²SCAN+rVV10, with Bader's analysis of the density", "program": "our DFT code", "known_error": "In our tests on over 100 crystals, our DFT code's and VASP's mean charges of an element differed by 0.01 e in the median, and by about 0.3 e at most, in perchlorates, where our DFT code's match a calculation with all the electrons."}, "notes": ["Sites are numbered by element in the order of the structure's list, and are given only where an element's atoms differ by 0.05 e or more.", "A Bader charge is not an oxidation state: in a salt it's usually smaller, and in an alloy it also counts how the atoms share the space.", "Our own script averages the atoms' charges, and gives any maximum of the density on a bond between two like atoms of a non-metal or metalloid to those atoms.", "The remaining notes are on the crystal's structure and ground state.", "In a crystal of molecules, the gap in r²SCAN+rVV10 was typically 35 to 45% narrower than by G₀W₀ in our tests."], "values": {"mean_charges_e": {"C": 0.4, "H": 0.11, "B": 2.42, "N": -1.33, "F": -0.86}, "charges_of_unlike_sites_e": {"C1": 0.4, "C2": 0.4, "C3": 0.3, "C4": 0.3, "C5": 0.58, "H1": 0.17, "H2": 0.16, "H3": 0.07, "H4": 0.08, "H5": 0.09, "H6": 0.09}, "mean_basin_volumes_Å3": {"C": 9.6, "H": 5.9, "B": 1.2, "N": 10.9, "F": 15.9}}, "structure": {"cell": {"a": 7.045, "b": 6.638, "c": 7.396, "beta": 104.91}, "sites": [["C", "2e", 0.0621, 0.25, 0.4021], ["C", "2e", 0.2166, 0.25, 0.5558], ["C", "2e", 0.261, 0.25, 0.9023], ["C", "2e", 0.6954, 0.25, 0.3457], ["C", "2e", 0.9424, 0.25, 0.6542], ["H", "2e", 0.0558, 0.25, 0.2553], ["H", "2e", 0.3725, 0.25, 0.5707], ["H", "2e", 0.4137, 0.25, 0.8965], ["H", "2e", 0.7047, 0.25, 0.2012], ["H", "4f", 0.2311, 0.1161, 0.9753], ["H", "4f", 0.3825, 0.6163, 0.6276], ["B", "2e", 0.7829, 0.25, 0.7791], ["N", "2e", 0.14, 0.25, 0.7093], ["N", "2e", 0.8952, 0.25, 0.4657], ["F", "2e", 0.8776, 0.25, 0.9705], ["F", "4f", 0.3375, 0.5781, 0.2638]], "relaxed_in": "r²SCAN+rVV10", "starting_structure": "a measured one from the Crystallography Open Database"}, "ground_state": {"method": "r²SCAN+rVV10", "program": "our DFT code", "energy_above_hull_meV_per_atom": 183, "magnetic_order": "none"}, "notes_on_the_results": {"notes": ["The remaining notes are on the crystal's structure and ground state.", "Its volume ends 6% smaller than in the measured structure from which it began. The calculation leaves out thermal and zero-point expansion."]}, "run_times": {"this_property": ["Our DFT code, r²SCAN+rVV10 single point with Bader charges (38 atoms, 120 k-points): 36 s on 16 vCPUs (AMD EPYC)."]}}